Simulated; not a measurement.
{"formula": "LaTl5Po4", "space_group": "C2/m", "property": "electric field gradients and quadrupole couplings", "method": {"name": "r²SCAN+rVV10", "program": "dft", "known_error": "In our tests on 74 crystals, 83 quadrupole couplings of various elements lay typically 10% from the measured ones, and within 25% four times in five, though small ones can be far off."}, "notes": ["The gradients are for atoms at rest. Vzz is the tensor's principal value of largest size. A coupling is the size of eQVzz/h, for the isotope's tabulated quadrupole moment Q (Stone, IAEA, INDC(NDS)-0833, 2021). A site's number counts its element's sites in the structure's order.", "Spin–orbit coupling is left out, which can move the gradients at and beside Tl and Po. In our tests it moved some heavy elements' by next to nothing, and Bi's in Bi₂Se₃ by over half.", "The remaining notes are on the crystal's structure and ground state.", "Nearly all the compounds of Po from which the hull is built are copies of like elements' compounds, so a missing competing phase is likelier than usual.", "The ground state's two gaps alone don't show whether spin–orbit coupling has inverted the bands.", "Without spin–orbit coupling, the gap in r²SCAN+rVV10 of a compound of Pb, Bi or Po can be far wider than the real one, as it is in PbTe and Bi₂Te₃.", "With spin–orbit coupling a gap in r²SCAN+rVV10 is usually too narrow, unless the bands are inverted, so it needn't be nearer the real one than the gap without."], "values": {"sites": {"La": {"Vzz_1e21_V_per_m2": 2.79, "asymmetry": 0.56, "Vzz_axis": "at 82° to its shortest bond (to Po)", "isotope": "139La", "quadrupole_coupling_size_MHz": 13.9, "highest_NQR_line_MHz": 2.88}, "Tl1": {"Vzz_1e21_V_per_m2": -8.15, "asymmetry": 0.26}, "Tl2": {"Vzz_1e21_V_per_m2": -11.4, "asymmetry": 0.32}, "Tl3": {"Vzz_1e21_V_per_m2": -2.55, "asymmetry": 0.04}, "Po1": {"Vzz_1e21_V_per_m2": -23.2, "asymmetry": 0.1}, "Po2": {"Vzz_1e21_V_per_m2": 33.0, "asymmetry": 0.22}}}, "structure": {"cell": {"a": 20.908, "b": 4.698, "c": 8.19, "beta": 105.7}, "sites": [["La", "2a", 0, 0, 0], ["Tl", "2c", 0, 0, 0.5], ["Tl", "4i", 0.3003, 0, 0.8831], ["Tl", "4i", 0.3132, 0, 0.3875], ["Po", "4i", 0.1371, 0, 0.3199], ["Po", "4i", 0.4343, 0, 0.1854]], "relaxed_in": "r²SCAN+rVV10", "starting_structure": "a guess, made by putting other elements into another crystal's structure, with its cell estimated from like compounds, by learned potentials and a fit to DFT's volumes"}, "ground_state": {"method": "r²SCAN+rVV10", "program": "dft", "energy_above_hull_meV_per_atom": 65, "magnetic_order": "none"}, "notes_on_the_results": {"notes": ["We haven't compared a gradient at Tl1, Tl2, Tl3, Po1 and Po2 with measurement, so the known error doesn't cover it."]}, "run_times": {"this_property": ["r²SCAN+rVV10 single point with electric field gradients (10 atoms, 120 k-points): 17 s on 16 vCPUs (Intel Xeon)."]}}